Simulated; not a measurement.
{"formula": "KAm(NH2)4", "space_group": "C2/c", "property": "relaxed structure and formation energy", "method": {"name": "r²SCAN", "program": "dft", "known_error": "On compounds of Pa to Cm in our tests, with or without rVV10, it missed over 50 measured formation enthalpies by 0.07 to 0.08 eV per atom and 147 volumes by 2.2% on average."}, "notes": ["DFT took every step of the relaxation. No distortion of lower symmetry was looked for, except any that an order of spins or orbitals brings, so the crystal may be unstable against one.", "The values with spin–orbit coupling rest on a further run, with no atom moved and the spins started along c. All the others leave it out. With Pa to Cm we haven't tested the coupling's effect on the formation energy against measurement, and it can differ much between functionals and between programs.", "The hull is built from a list of measured and predicted phases of these elements, in the same method. Most of those were relaxed by a learned potential and then loosely by DFT, which in a few left the potential's cell as it was.", "In our tests the cohesive energies of Th to Cm missed by up to 1 eV per atom.", "The density takes Am's mass number as 243.", "The formation energy leaves out zero-point energy, which matters with so much hydrogen, and in our tests those of compounds rich in N–H bonds lay 0.06 to 0.19 eV per atom below their measured enthalpies.", "A label such as N1 counts that element's sites, in the structure's order.", "Our list of phases has no other structure of this formula, so none was compared.", "Nearly all the compounds of Am from which the hull is built are copies of like elements' compounds, so a missing competing phase is likelier than usual.", "A partly filled 5f shell has several states in r²SCAN, and a calculation can end in one that is up to 0.1 eV per atom above the lowest, with another gap and another ranking of the magnetic orders. In our tests against measurement, r²SCAN bound trivalent americium too weakly, by about 0.8 eV for each Am atom, and tetravalent by 0.4. So it can make americium divalent where it really isn't.", "The moments on americium are the spins alone, without the orbital moment. In trivalent americium, the usual kind, the orbital moment cancels the spin, so americium may really have no moment.", "Americium has no stable isotope, so this crystal is radioactive.", "Its two gaps alone don't show whether spin–orbit coupling has inverted the bands.", "With spin–orbit coupling a gap in r²SCAN is usually too narrow, unless the bands are inverted, so it needn't be nearer the real one than the gap without.", "r²SCAN can choose the wrong magnetic order, or give one to a crystal that really has none."], "caution": "Some of these results are doubtful; see the notes after them.", "values": {"formation_energy_eV_per_atom": -0.498, "energy_above_hull_meV_per_atom": 8, "cohesive_energy_eV_per_atom": 3.42, "band_gap_eV": 0.4, "gap_is_direct": false, "least_direct_gap_eV": 0.43, "density_g_per_cm3": 3.54, "volume_Å3_per_atom": 11.59, "magnetic_order": "ferromagnetic", "kind_of_order_is_decided_in_this_method": false, "net_moment_μB_per_formula_unit": 6.0, "formation_energy_with_spin_orbit_eV_per_atom": -0.507, "band_gap_with_spin_orbit_eV": 0.24, "dimensions_of_bonding": 3, "is_polar": false, "nearest_neighbours_Å": {"N–H": 1.02, "Am–N": 2.42, "K–N": 2.87}, "neighbours": {"K": "6 N (2 at 2.87, 2 at 2.89 and 2 at 3.13 Å) [KN₆ octahedron, angles 74 to 105°]", "Am": "6 N (2 at 2.42, 2 at 2.51 and 2 at 2.56 Å) [AmN₆ octahedron, angles 82 to 98°]", "N1": "2 H at 1.02 Å (105° apart), 2 Am at 2.51 and 2.56 Å (Am–N–Am 98°) and 1 K at 3.13 Å", "N2": "2 H at 1.02 Å (103° apart), 1 Am at 2.42 Å and 2 K at 2.87 and 2.89 Å", "H1 and H2": "1 N at 1.02 Å, facing 1 N at 3.01 to 3.06 Å (N–H···N 138 to 159°, beyond van der Waals contact)", "H3": "1 N at 1.02 Å", "H4": "1 N at 1.02 Å, facing 1 N at 2.73 Å (N–H···N 175°)"}, "shortest_distances_of_other_pairs_Å": {"Am–Am": 3.82, "K–K": 3.86, "K–Am": 3.94}, "lowest_mixture_of_other_formulas": [{"formula": "K(NH3)2NH2", "space_group": "C222_1", "share_of_atoms": 0.857, "formation_energy_eV_per_atom": -0.374, "structure_is_from": "the Materials Project"}, {"formula": "AmN", "space_group": "Fm-3m", "share_of_atoms": 0.143, "formation_energy_eV_per_atom": -1.298, "structure_is_by_analogy": true}], "energy_above_that_mixture_meV_per_atom": 8}, "structure": {"cell": {"a": 7.447, "b": 16.498, "c": 6.222, "beta": 121.92}, "sites": [["K", "4e", 0, 0.1922, 0.25], ["Am", "4e", 0, 0.433, 0.25], ["N", "8f", 0.2267, 0.4568, 0.7182], ["N", "8f", 0.2185, 0.3317, 0.2157], ["H", "8f", 0.1253, 0.0191, 0.1997], ["H", "8f", 0.1348, 0.1532, 0.7466], ["H", "8f", 0.1491, 0.3066, 0.039], ["H", "8f", 0.2321, 0.4203, 0.8545]], "relaxed_in": "r²SCAN", "before_relaxation": {"source": "a guess, made by putting other elements into another crystal's structure, with its cell estimated from like compounds, by learned potentials and a fit to DFT's volumes", "space_group": "C2/c", "cell": {"a": 7.419, "b": 17.071, "c": 6.1, "beta": 119.81}, "sites": [["K", "4e", 0, 0.1964, 0.25], ["Am", "4e", 0, 0.4342, 0.25], ["N", "8f", 0.212, 0.4549, 0.7108], ["N", "8f", 0.2128, 0.3343, 0.2102], ["H", "8f", 0.1402, 0.0238, 0.2091], ["H", "8f", 0.1454, 0.1467, 0.7574], ["H", "8f", 0.1549, 0.3059, 0.0406], ["H", "8f", 0.2121, 0.4177, 0.8425]]}}, "notes_on_the_results": {"notes": ["Through its 6 N, Am shares edges with 2 Am. That count leaves out K.", "The formation energy is relative to bcc K, distorted double hcp Am (antiferromagnetic in r²SCAN, unlike the real metal), N₂ molecules and H₂ molecules.", "The relaxed crystal is itself among the listed phases, one built by analogy with a form of KYN₄H₈.", "The magnetic order is undecided, since the lowest states are too close to rank with confidence.", "The gap depends on the order: in r²SCAN and on the same k-points, another state, with opposed spins and no net moment, has a gap that is 0.06 eV wider.", "The band gap is indirect, from Γ to the zone-boundary point k = (0, 1, 0). Both edges of the gap belong to the majority spin. The least direct gap within one spin lies at the zone-boundary point k = (0, 1, 0). r²SCAN puts the filled 5f levels of americium too high and the empty ones too low, so the real gap may be much wider than r²SCAN's. Here k is in the reciprocal axes of the conventional cell."]}, "run_times": {"relaxation_and_ground_state": ["r²SCAN single point, 20 runs (spin-polarised): from 13 s (28 atoms, 72 k-points, light settings) to 3.4 min (56 atoms, 72 k-points) on 16 vCPUs, summing to 18 min.", "r²SCAN relaxation (28 atoms, 63 k-points, spin-polarised, 11 steps): 2.4 min on 16 vCPUs (Intel Xeon).", "r²SCAN single point with band energies, 3 runs (28 atoms, spin-polarised): from 22 s (144 k-points, bands at 19 k-points) to 51 s (144 k-points, bands at 124 k-points) on 16 vCPUs, summing to 1.7 min.", "r²SCAN+SOC single point with band energies, 2 runs (28 atoms, 40 k-points): 3.4 min (bands at 16 k-points) and 4.8 min (with a search for the band edges over many further k-points) on 16 vCPUs.", "Together these used 8.0 vCPU-hours."]}}